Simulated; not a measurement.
{"material": "amorphous La₀.₈Ti₀.₂O₁.₆ on InGaAs₂", "family": "amorphous insulators on silicon, germanium and other cubic channels", "design": {"channel": "InGaAs2", "host": "La", "guest": "Ti", "share": 0.2, "nitrogen": 0}, "what": "one cell of amorphous La₀.₈Ti₀.₂O₁.₆", "formula": "La28Ti7O56", "method": "Quenched from the melt with the learned potential PET-MAD, which also gave the vibrations, and relaxed with its cell in r²SCAN (our DFT code). The gap with vibrations is from one snapshot, so its difference from the gap at rest is noisy. A gap is at Γ. It passes over one filled level for every 20 anions, and up to as many empty ones that are spread over fewer than ten atoms. The optical permittivity is from r²SCAN in VASP.", "check_against_measurements": {"summary": "This method failed its check, against internal photoemission from one group on 12 channels and photoemission from seven groups on silicon. Between channels, a change in the insulator's conduction edge over the channel's valence edge was 0.68 eV off (root mean square), where 0.5 was allowed and predicting no change gives 0.70. A change of insulator was 0.69 eV off for electrons, against 0.64, and 0.87 for holes, against 0.92. Without silica, both were about twice as far off as predicting no change. Against internal photoemission, the conduction edges of insulators other than silica lay 0.5 eV too low on silicon, on average, and 0.5 eV too high on germanium. Barriers for holes were 0.7 eV too high on average, and Al₂O₃'s and HfO₂'s on silicon 0.9 to 2.3 eV too high. Nine of the alloy channels weren't compared, SiGe among them. The channel's gap, which the barrier for electrons subtracts, is unchecked, as are the density, the permittivity and the bonds.", "properties": {}}, "caveats": ["By our own rule, a cell is partly crystallised if its cations' strongest Bragg peak is over half a perfect crystal's. Glassy ones have 0.15 to 0.4 of it, and some lie between.", "The hybrid's gaps of these glasses can miss those of real films by about 2 eV either way. Silica's is 9.9 eV against a measured 8.9 (Afanas'ev and Stesmans, 2000)."], "quench_ps": 14.1, "partly_crystallised": true, "density_g_cm3": 5.903, "optical_permittivity_zz": 4.301, "gap_ev": {"r2scan": 3.899, "hse06": 5.008, "dielectric_dependent_pbe0": 5.604, "dielectric_dependent_pbe0_with_vibrations": 5.267}, "cations": {"La": {"anions_around": 6.893, "median_bond_angstrom": 2.475}, "Ti": {"anions_around": 4.714, "median_bond_angstrom": 1.861}}, "largest_force_left_ev_angstrom": 0.059, "structure_from_learned_potential": {"lattice_angstrom": [[11.276, 0.0, 0.0], [0.0, 11.276, 0.0], [0.0, 0.0, 11.276]], "sites_fractional": [["La", 0.0373, 0.5705, 0.7232], ["La", 0.6906, 0.566, 0.7137], ["O", 0.0712, 0.7008, 0.8877], ["O", 0.1556, 0.3644, 0.2825], ["La", 0.8763, 0.3186, 0.9672], ["O", 0.1225, 0.8574, 0.0653], ["Ti", 0.4006, 0.5883, 0.7645], ["O", 0.3403, 0.3923, 0.0835], ["La", 0.4848, 0.0596, 0.4271], ["Ti", 0.6644, 0.7126, 0.4501], ["O", 0.8569, 0.6588, 0.7642], ["O", 0.6258, 0.8646, 0.0396], ["La", 0.2051, 0.3895, 0.4992], ["Ti", 0.7507, 0.2786, 0.708], ["O", 0.3929, 0.9064, 0.5321], ["O", 0.2648, 0.1104, 0.6989], ["O", 0.7002, 0.3947, 0.3401], ["La", 0.7907, 0.9135, 0.2106], ["O", 0.1874, 0.7848, 0.4295], ["O", 0.4156, 0.9718, 0.867], ["Ti", 0.994, 0.1744, 0.3297], ["O", 0.5047, 0.4639, 0.802], ["O", 0.7342, 0.9205, 0.7445], ["O", 0.7642, 0.6573, 0.0236], ["O", 0.8484, 0.1601, 0.7983], ["O", 0.0512, 0.7516, 0.6306], ["O", 0.5581, 0.6801, 0.5934], ["O", 0.3363, 0.5139, 0.3749], ["O", 0.6473, 0.3714, 0.6082], ["O", 0.5718, 0.1506, 0.0479], ["La", 0.2561, 0.7896, 0.9264], ["La", 0.7121, 0.5536, 0.2073], ["Ti", 0.2933, 0.0774, 0.8626], ["La", 0.5315, 0.8726, 0.6913], ["O", 0.7114, 0.3791, 0.079], ["La", 0.0423, 0.0458, 0.0235], ["O", 0.6365, 0.2463, 0.8255], ["O", 0.8621, 0.0769, 0.3471], ["O", 0.3396, 0.7481, 0.7154], ["Ti", 0.0495, 0.4614, 0.2084], ["O", 0.6145, 0.016, 0.2645], ["La", 0.2056, 0.375, 0.9172], ["La", 0.3479, 0.5821, 0.1786], ["O", 0.0354, 0.5172, 0.511], ["O", 0.2951, 0.5731, 0.8831], ["O", 0.0672, 0.2209, 0.9082], ["O", 0.0991, 0.0995, 0.231], ["O", 0.6567, 0.8715, 0.4923], ["La", 0.459, 0.2528, 0.69], ["La", 0.9281, 0.8464, 0.7851], ["O", 0.9808, 0.8301, 0.2577], ["O", 0.922, 0.5428, 0.2759], ["O", 0.3601, 0.2393, 0.8724], ["O", 0.7591, 0.7397, 0.3124], ["O", 0.1364, 0.3763, 0.7124], ["O", 0.3477, 0.0324, 0.2767], ["O", 0.3462, 0.5197, 0.6266], ["La", 0.5263, 0.3497, 0.9841], ["O", 0.0272, 0.439, 0.0482], ["O", 0.5517, 0.6977, 0.8393], ["La", 0.7888, 0.0246, 0.5578], ["La", 0.516, 0.4095, 0.4272], ["Ti", 0.6164, 0.7098, 0.9899], ["La", 0.2961, 0.2256, 0.2101], ["O", 0.8405, 0.4025, 0.7621], ["O", 0.8399, 0.2279, 0.5767], ["O", 0.3488, 0.7905, 0.129], ["O", 0.9238, 0.3032, 0.2646], ["O", 0.1365, 0.5998, 0.1883], ["La", 0.9783, 0.7103, 0.0682], ["O", 0.4953, 0.2616, 0.2816], ["La", 0.1919, 0.8906, 0.2522], ["O", 0.5884, 0.0995, 0.6116], ["La", 0.8643, 0.4039, 0.4592], ["O", 0.2683, 0.0874, 0.0324], ["O", 0.7792, 0.6098, 0.5123], ["O", 0.5396, 0.5968, 0.0792], ["O", 0.5514, 0.6294, 0.359], ["La", 0.1925, 0.9084, 0.6168], ["La", 0.7103, 0.0521, 0.9147], ["La", 0.0398, 0.185, 0.6957], ["La", 0.3664, 0.6881, 0.4921], ["O", 0.988, 0.9925, 0.6255], ["La", 0.4635, 0.9811, 0.1065], ["O", 0.1575, 0.9655, 0.8423], ["O", 0.0573, 0.2283, 0.4705], ["O", 0.8368, 0.1381, 0.0637], ["O", 0.8861, 0.9018, 0.9926], ["La", 0.6981, 0.2139, 0.2187], ["O", 0.3814, 0.2629, 0.4995], ["La", 0.9843, 0.7033, 0.4236]]}, "structure_after_r2scan": {"lattice_angstrom": [[11.261, -0.112, -0.248], [-0.112, 11.195, -0.201], [-0.248, -0.201, 11.435]], "sites_fractional": [["La", 0.0249, 0.5655, 0.717], ["La", 0.6894, 0.5634, 0.7097], ["O", 0.0875, 0.6904, 0.88], ["O", 0.1429, 0.363, 0.2797], ["La", 0.8706, 0.3254, 0.9548], ["O", 0.1259, 0.8623, 0.0591], ["Ti", 0.4056, 0.5891, 0.7696], ["O", 0.3436, 0.3979, 0.0918], ["La", 0.4888, 0.0521, 0.4257], ["Ti", 0.6569, 0.7116, 0.4528], ["O", 0.8533, 0.6534, 0.7976], ["O", 0.619, 0.8725, 0.0328], ["La", 0.2045, 0.3857, 0.5017], ["Ti", 0.7439, 0.2706, 0.6964], ["O", 0.3872, 0.9088, 0.5358], ["O", 0.2564, 0.1136, 0.7011], ["O", 0.6987, 0.3981, 0.3359], ["La", 0.7921, 0.8989, 0.2052], ["O", 0.1771, 0.7884, 0.4335], ["O", 0.4112, 0.9797, 0.8663], ["Ti", 0.993, 0.1493, 0.3443], ["O", 0.5095, 0.463, 0.7982], ["O", 0.7346, 0.9114, 0.7379], ["O", 0.7692, 0.6869, 0.0556], ["O", 0.8424, 0.1531, 0.7824], ["O", 0.039, 0.7497, 0.631], ["O", 0.5528, 0.6752, 0.5872], ["O", 0.3363, 0.5095, 0.3784], ["O", 0.6379, 0.3671, 0.604], ["O", 0.575, 0.1533, 0.0404], ["La", 0.2615, 0.7933, 0.9251], ["La", 0.7188, 0.557, 0.2111], ["Ti", 0.2906, 0.0844, 0.8645], ["La", 0.5287, 0.8745, 0.6904], ["O", 0.7164, 0.3871, 0.0769], ["La", 0.0436, 0.0534, 0.0244], ["O", 0.6472, 0.2598, 0.8287], ["O", 0.8802, 0.0322, 0.3621], ["O", 0.3427, 0.7469, 0.719], ["Ti", 0.0632, 0.4787, 0.2057], ["O", 0.6202, 0.0183, 0.2615], ["La", 0.2051, 0.3857, 0.9223], ["La", 0.368, 0.5922, 0.1837], ["O", 0.0381, 0.5156, 0.5079], ["O", 0.3146, 0.5768, 0.8931], ["O", 0.062, 0.2305, 0.9097], ["O", 0.0963, 0.0904, 0.235], ["O", 0.6359, 0.872, 0.4914], ["La", 0.4538, 0.253, 0.6887], ["La", 0.9282, 0.8477, 0.7835], ["O", 0.9799, 0.8119, 0.2395], ["O", 0.9292, 0.5345, 0.275], ["O", 0.3582, 0.2498, 0.8706], ["O", 0.7655, 0.7446, 0.3318], ["O", 0.1345, 0.3816, 0.7174], ["O", 0.3472, 0.0301, 0.2763], ["O", 0.3403, 0.5171, 0.6318], ["La", 0.5258, 0.3554, 0.9802], ["O", 0.0242, 0.4534, 0.0472], ["O", 0.5604, 0.6962, 0.8365], ["La", 0.7887, 0.0153, 0.5581], ["La", 0.518, 0.4072, 0.4249], ["Ti", 0.6218, 0.7154, 0.9899], ["La", 0.295, 0.2297, 0.2169], ["O", 0.8452, 0.3981, 0.7418], ["O", 0.8293, 0.2202, 0.5628], ["O", 0.3546, 0.793, 0.1274], ["O", 0.9014, 0.2664, 0.2924], ["O", 0.1525, 0.6142, 0.193], ["La", 0.9843, 0.7061, 0.0498], ["O", 0.4951, 0.2527, 0.2812], ["La", 0.1903, 0.8808, 0.2504], ["O", 0.5908, 0.1042, 0.6232], ["La", 0.8661, 0.3952, 0.4574], ["O", 0.271, 0.104, 0.0323], ["O", 0.7754, 0.6122, 0.5197], ["O", 0.5481, 0.6008, 0.0732], ["O", 0.551, 0.6279, 0.347], ["La", 0.1878, 0.9125, 0.6197], ["La", 0.7105, 0.0539, 0.9083], ["La", 0.0364, 0.1892, 0.6977], ["La", 0.3523, 0.6822, 0.5015], ["O", 0.9875, 0.9903, 0.6271], ["La", 0.4631, 0.9909, 0.1073], ["O", 0.1553, 0.9702, 0.8436], ["O", 0.0641, 0.2176, 0.4799], ["O", 0.8402, 0.1498, 0.0515], ["O", 0.8873, 0.91, 0.9809], ["La", 0.6989, 0.2159, 0.2107], ["O", 0.3809, 0.2599, 0.4958], ["La", 0.9775, 0.7041, 0.4213]]}, "run_times": ["r²SCAN and HSE06 on the channel's crystal in our DFT code (8 atoms): 279 s on 16 vCPUs (AMD EPYC).", "melt, quench and vibrations of the glass with PET-MAD, 6 runs (91 atoms): 893 to 1,368 s each on 4 vCPUs (AMD EPYC, Intel Xeon).", "r²SCAN relaxation of the glass in our DFT code, 6 runs (91 atoms): 183 to 804 s each on 16 vCPUs (AMD EPYC, Intel Xeon).", "levels of the glass in our DFT code, once with HSE06 and twice with dielectric-dependent PBE0, 6 runs (91 atoms): 216 to 385 s each on 16 vCPUs (AMD EPYC).", "melt and quench of the insulator on the channel with PET-MAD, 10 runs (230 atoms): 538 to 1,530 s each on 16 vCPUs (AMD EPYC, Intel Xeon).", "r²SCAN relaxation of the stack in our DFT code, 10 runs (230 atoms): 314 to 923 s each on 16 vCPUs (AMD EPYC)."]}